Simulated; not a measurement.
{"formula": "C11H12F3NO2", "space_group": "P2_1", "property": "effective masses", "method": {"name": "r²SCAN+rVV10 without spin–orbit coupling or phonons, as the bare bands' conductivity masses, averaged over each edge's carriers at 300 K", "program": "The DFT code and BoltzTraP2 26.3.1"}, "notes": ["A carrier's mass is the harmonic mean over directions.", "The distance to the next band is the least at one k-point, among the states within 0.1 eV of the edge.", "Values are capped at 50 mₑ. A heavier mass is only rough, and the interpolation's noise can make it far too light.", "Coordinates of k are in the reciprocal axes of the conventional cell.", "The remaining notes are on the crystal's structure and ground state.", "In a crystal of molecules, the gap in r²SCAN+rVV10 was typically 35 to 45% narrower than by G₀W₀ in our tests."], "caution": "Some of these results are doubtful; see the notes after them.", "structure": {"cell": {"a": 7.817, "b": 5.023, "c": 13.684, "beta": 98.95}, "sites": [["C", "2a", 0.0184, 0, 0.3243], ["C", "2a", 0.0308, 0.7065, 0.6177], ["C", "2a", 0.0767, 0.4584, 0.7696], ["C", "2a", 0.178, 0.8394, 0.3587], ["C", "2a", 0.169, 0.8718, 0.6537], ["C", "2a", 0.2141, 0.6245, 0.8061], ["C", "2a", 0.265, 0.1354, 0.0493], ["C", "2a", 0.2594, 0.8336, 0.7486], ["C", "2a", 0.2948, 0.1803, 0.1621], ["C", "2a", 0.3378, 0.9639, 0.3238], ["C", "2a", 0.5044, 0.8174, 0.3652], ["H", "2a", 0.0426, 0.2418, 0.4554], ["H", "2a", 0.0425, 0.294, 0.8143], ["H", "2a", 0.1635, 0.6359, 0.3303], ["H", "2a", 0.2039, 0.8291, 0.4394], ["H", "2a", 0.2036, 1.0339, 0.6082], ["H", "2a", 0.2854, 0.5911, 0.8794], ["H", "2a", 0.3059, 0.7784, 0.1829], ["H", "2a", 0.3488, 0.1725, 0.3464], ["H", "2a", 0.365, 0.9652, 0.7778], ["H", "2a", 0.3871, 0.4043, 0.6656], ["H", "2a", 0.4922, 0.608, 0.3435], ["H", "2a", 0.4778, 0.5093, 0.5092], ["O", "2a", 0.2971, 0.4101, 0.1927], ["O", "2a", 0.5367, 0.8243, 0.4704], ["N", "2a", 0.3185, 0.9604, 0.2163], ["F", "2a", 0.1214, 0.2609, 0.0076], ["F", "2a", 0.2497, 0.8773, 0.0245], ["F", "2a", 0.3987, 0.2358, 0.0102]], "relaxed_in": "r²SCAN+rVV10", "starting_structure": "a measured one from the Crystallography Open Database"}, "values": {"electron_mass_mₑ": 6.1, "electron_masses_by_direction_mₑ": {"along b": 2.2, "at 4° from the normal to the ab plane": 28, "at 4° from a": "over 50"}, "electron_density_of_states_mass_mₑ": 8.5, "effective_density_of_conduction_states_at_300_K_per_cm3": 6.2e+20, "conduction_bottom_at": "near k = (0.42, 0, −0.22)", "distance_to_the_next_conduction_band_eV": 0.0, "hole_mass_mₑ": 3.2, "hole_masses_by_direction_mₑ": {"along b": 1.2, "along a": 11, "normal to the ab plane": "over 50"}, "hole_density_of_states_mass_mₑ": 6.7, "effective_density_of_valence_states_at_300_K_per_cm3": 4.4e+20, "valence_top_at": "zone-boundary point k = (0, 0.5, 0.5)", "distance_to_the_next_valence_band_eV": 0.0}, "ground_state": {"method": "r²SCAN+rVV10", "program": "dft", "energy_above_hull_meV_per_atom": 241, "magnetic_order": "none"}, "notes_on_the_results": {"notes": ["Electrons, whose edge lies at a point near k = (0.42, 0, −0.22): 2.24 mₑ along b, 27.9 at 4° from the normal to the ab plane and 84 at 4° from a, with a harmonic mean of 6.06. Their density-of-states mass, with all bands and valleys, is 8.47 mₑ. At the edge's own wavevector, the next band lies 0.03 eV higher. Among the states within 0.1 eV of the edge, that vertical distance falls to zero.", "Holes, whose edge lies at the zone-boundary point k = (0, 0.5, 0.5): 1.19 mₑ along b, 11.3 along a and 16000 normal to the ab plane, with a harmonic mean of 3.23. Their density-of-states mass, with all bands and valleys, is 6.72 mₑ. Two bands meet at the edge, to within 5 meV.", "HSE06 puts the conduction bottom at zone-boundary point k = (0.5, 0, 0), so the electrons' masses may differ from these.", "The remaining notes are on the crystal's structure and ground state.", "Its volume ends 10% smaller than in the measured structure from which it began. The calculation leaves out thermal and zero-point expansion."], "on_the_method": {"known_error": "We have no test on crystals of molecules or on bands as narrow as its electrons' and holes', whose masses depend strongly on the functional, and whose real carriers often hop as small polarons."}}, "run_times": {"this_property": ["r²SCAN+rVV10 single point with band energies, 5 runs (58 atoms, 18 k-points): from 15 s (bands at 1 k-point) to 3.2 min (bands at 320 k-points) on 16 vCPUs, summing to 7.5 min.", "BoltzTraP2, band interpolation and Boltzmann transport (58 atoms, 8 bands, 213 irreducible k-points): 3 s on 4 vCPUs (AMD EPYC).", "Together these used 2.0 vCPU-hours."]}}